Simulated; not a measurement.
{"formula": "Mg4IrPdGe2", "space_group": "P-6m2", "property": "Bader charges", "method": {"name": "r²SCAN, with Bader's analysis of the density", "program": "our DFT code", "known_error": "In our tests on over 100 crystals, our DFT code's and VASP's mean charges of an element differed by 0.01 e in the median, and by about 0.3 e at most, in perchlorates, where our DFT code's match a calculation with all the electrons."}, "notes": ["Sites are numbered by element in the order of the structure's list, and are given only where an element's atoms differ by 0.05 e or more.", "A Bader charge is not an oxidation state: in a salt it's usually smaller, and in an alloy it also counts how the atoms share the space.", "Our own script averages the atoms' charges, and gives any maximum of the density on a bond between two like atoms of a non-metal or metalloid to those atoms.", "Electrons between the atoms, as in an electride, count as an atom's unless the density has a maximum there.", "The values leave out spin–orbit coupling."], "structure": {"cell": {"a": 4.328, "c": 8.626}, "sites": [["Mg", "2g", 0, 0, 0.3297], ["Mg", "2h", "1/3", "2/3", 0.1615], ["Ir", "1a", 0, 0, 0], ["Pd", "1d", "1/3", "2/3", 0.5], ["Ge", "1e", "2/3", "1/3", 0], ["Ge", "1f", "2/3", "1/3", 0.5]], "relaxed_in": "r²SCAN", "starting_structure": "a calculated one from the Open Quantum Materials Database"}, "values": {"mean_charges_e": {"Mg": 1.55, "Ir": -3.05, "Pd": -2.15, "Ge": -0.5}, "charges_of_unlike_sites_e": {"Ge1": -0.26, "Ge2": -0.73}, "mean_basin_volumes_Å3": {"Mg": 6.5, "Ir": 37.1, "Pd": 31.4, "Ge": 22.8}}, "ground_state": {"method": "r²SCAN", "program": "our DFT code", "energy_above_hull_meV_per_atom": 22, "magnetic_order": "none"}, "run_times": {"this_property": ["Our DFT code, r²SCAN single point with Bader charges (8 atoms, 864 k-points): 27 s on 4 vCPUs (AMD EPYC)."]}}